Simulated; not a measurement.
{"formula": "Cs3Hg2Cl2F5", "space_group": "I4/mmm", "property": "relaxed structure and formation energy", "method": {"name": "r²SCAN+rVV10", "program": "dft"}, "notes": ["A learned potential took the relaxation's first steps, and DFT finished it. No distortion of lower symmetry was looked for, except any that an order of spins or orbitals brings, so the crystal may be unstable against one.", "The values with spin–orbit coupling rest on a further run, with no atom moved. All the others leave it out.", "The hull is built from a list of measured and predicted phases of these elements, in the same method. Most of those were relaxed by a learned potential and then loosely by DFT, which in a few left the potential's cell as it was.", "A label such as Cs1 counts that element's sites, in the structure's order.", "The formation energy is relative to bcc Cs, solid Hg, Cl₂ molecules and F₂ molecules.", "Our list of phases has no other structure of this formula, so none was compared.", "The gap of a halide in r²SCAN+rVV10 is typically 25 to 35% too narrow, by our tests."], "structure": {"cell": {"a": 4.745, "c": 24.564}, "sites": [["Cs", "2a", 0, 0, 0], ["Cs", "4e", 0, 0, 0.1648], ["Hg", "4e", 0, 0, 0.4094], ["Cl", "4e", 0, 0, 0.3069], ["F", "2b", 0, 0, 0.5], ["F", "8g", 0, 0.5, 0.0851]], "relaxed_in": "r²SCAN+rVV10", "before_relaxation": {"source": "a calculated one from the Alexandria database", "space_group": "I4/mmm", "cell": {"a": 4.871, "c": 25.366}, "sites": [["Cs", "2a", 0, 0, 0], ["Cs", "4e", 0, 0, 0.1658], ["Hg", "4e", 0, 0, 0.4102], ["Cl", "4e", 0, 0, 0.3098], ["F", "2b", 0, 0, 0.5], ["F", "8g", 0, 0.5, 0.0863]]}}, "values": {"formation_energy_eV_per_atom": -2.178, "energy_above_hull_meV_per_atom": 4, "cohesive_energy_eV_per_atom": 3.08, "band_gap_eV": 1.94, "gap_is_direct": false, "least_direct_gap_eV": 3.01, "density_g_per_cm3": 5.8, "volume_Å3_per_atom": 23.05, "magnetic_order": "none", "formation_energy_with_spin_orbit_eV_per_atom": -2.169, "band_gap_with_spin_orbit_eV": 1.86, "least_direct_gap_with_spin_orbit_eV": 2.93, "dimensions_of_bonding": 3, "is_polar": false, "nearest_neighbours_Å": {"Hg–F": 2.23, "Hg–Cl": 2.52, "Cs–F": 3.08}, "neighbours": {"Cs1": "12 F (8 at 3.16 and 4 at 3.36 Å) [CsF₁₂ cuboctahedron]", "Cs2": "4 F at 3.08 Å and 5 Cl (4 at 3.43 and 1 at 3.49 Å)", "Hg": "5 F (1 at 2.23 and 4 at 2.38 Å) and 1 Cl at 2.52 Å [HgF₅Cl octahedron, angles 87 to 93°]", "Cl": "1 Hg at 2.52 Å and 5 Cs (4 at 3.43 and 1 at 3.49 Å)", "F1": "2 Hg at 2.23 Å (180° apart) and 4 Cs at 3.36 Å", "F2": "2 Hg at 2.38 Å (173° apart) and 4 Cs (2 at 3.08 and 2 at 3.16 Å)"}, "shortest_distances_of_other_pairs_Å": {"Cs–Hg": 3.82}, "lowest_mixture_of_other_formulas": [{"formula": "Cs2HgCl2F2", "space_group": "I4/mmm", "share_of_atoms": 0.583, "formation_energy_eV_per_atom": -2.134, "structure_is_from": "Alexandria"}, {"formula": "CsHgF3", "space_group": "Pm-3m", "share_of_atoms": 0.417, "formation_energy_eV_per_atom": -2.249, "structure_is_from": "the Materials Project"}], "energy_above_that_mixture_meV_per_atom": 4}, "notes_on_the_results": {"notes": ["Through its 1 Cl and 5 F, Hg shares corners with 5 Hg (Hg–F–Hg 173 to 180°). That count leaves out Cs.", "The relaxed crystal is itself among the listed phases, one from Alexandria.", "No moments survive from a start with parallel spins.", "The band gap is indirect, from the zone-boundary point k = (0.5, 0.5, 0) to Γ. The least direct gap lies at Γ. Here k is in the reciprocal axes of the conventional cell."], "on_the_method": {"known_error": "On compounds with a large volume per atom in our tests, it missed measured formation enthalpies by 0.06 eV per atom and volumes by 1.7% on average. Its competing phases and elements may have used any of our builds. Put on one zero, their energies agreed within 0.13 meV per atom in nine of ten, but about one magnetic run in fifty ended in another state."}}, "run_times": {"relaxation_and_ground_state": ["The learned potential PET-MAD, first guess at the structure, which DFT may not use (12 atoms): 13 s on 4 vCPUs (AMD EPYC).", "r²SCAN+rVV10 single point, 3 runs (12 atoms): from 10 s (25 k-points) to 21 s (49 k-points, spin-polarised) on 4 vCPUs (Intel Xeon), summing to 51 s.", "r²SCAN+rVV10 relaxation (12 atoms, 49 k-points, 6 steps): 20 s on 4 vCPUs (Intel Xeon).", "r²SCAN+rVV10 single point with band energies (12 atoms, 49 k-points, bands at 49 k-points): 13 s on 16 vCPUs (Intel Xeon).", "r²SCAN+rVV10 single point with band energies (12 atoms, 49 k-points, bands at 15 k-points): 14 s on 4 vCPUs (Intel Xeon).", "r²SCAN+rVV10+SOC single point with band energies (12 atoms, 25 k-points, bands at 9 k-points): 10 s on 16 vCPUs (Intel Xeon).", "Together these used 13 vCPU-minutes."]}}